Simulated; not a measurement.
{"molecule": "AuBr2", "what": "How gold dibromide ionises, takes up an electron and breaks into ions, in the gas", "formula": "AuBr2", "about": "Each species is calculated as one molecule in vacuum, in its lowest form found. Molecules are chosen to fill series, and some have never been made.", "series": ["The ions of MBr2, in the gas", "The ions of AuX2, in the gas", "The ions of AuBrₙ, in the gas", "Ions by the loss of Br from MBr2, in the gas", "Ions by the loss of X from AuX2, in the gas", "Ions by the loss of Br from AuBrₙ, in the gas"], "method": {"program": "PySCF 2.15.1, with density fitting. Our own code converges most of its orbitals, by direct minimisation, moves the atoms, and does some of its sums in a faster order.", "structures": "Relaxed in ωB97X-D3(BJ) and def2-TZVP (def2-SVP on C and H past 12 atoms), with core potentials beyond Kr, and with diffuse s and p functions for an anion. Differences of its forces gave the harmonic vibrations. Hirshfeld's charges and spins rest on spherical, spin-restricted Hartree–Fock atoms in their ground configurations, with fractional fillings.", "search": "A neutral's shapes, conformers and spins were searched with the learned potential OrbMol-v2, and then with DFT. Each ion was relaxed in its likely spins, first in def2-SVP, from the neutral's structure, from forms that the potential proposed and, with up to 8 atoms, from stretched and bent ones. It's the lowest form that any start reached, even if its bonds changed. Other isomers weren't searched for, and may lie lower. For AuBr2⁺, a low form with other bonds that the search had passed over was then tried in ωB97M-V. Whatever its spin, such a further form is given only if, with the shared terms, it's over 0.05 eV below the first in ωB97M-V, and below it in another functional too.", "energies": "Differences of single points on those structures, with all electrons and scalar relativity (X2C), in x2c-TZVPPall with diffuse s, p and d functions (on H, x2c-TZVPall with a diffuse s). Each electronic state is the lowest found in ωB97X-D3(BJ), and the other methods start from it. Open shells are unrestricted, and so is a singlet where that was found to lower it. The main method is ωB97M-V, whose VV10 term is added after convergence, and B2GP-PLYP is a double hybrid. Each species has the spin that is lowest in ωB97M-V, unless all three other functionals put another lower. PBE0, and r²SCAN more so, tend to spread a hole or an extra electron too widely, which makes such ions too stable. An anion counts only if it holds its electron, in ωB97M-V and at its own structure, since the energy of one that doesn't depends on the basis.", "CCSD(T)": "On BHandHLYP's determinant of the same state, in x2c-QZVPPall with diffuse s to f functions (on H, x2c-TZVPPall with diffuse s and p). The empty orbitals are cut to the natural ones with fillings over about 10⁻⁴, and MP2 adds the rest. The valence is correlated, with the outer core of groups 1 to 12 and the filled d shell of groups 13 and 14. It isn't extrapolated to a complete basis.", "shared_terms": "Every method's value includes the same spin–orbit shift, from two-component X2C with Boettger's screening, in a split-valence basis, with 30% exact and 70% non-collinear Slater exchange, whose spin part is scaled where a transition metal's spin would otherwise change. In tests that scaling itself lowered a state by up to 0.14 eV (2% of an ionisation energy), and which states had it isn't recorded. The shift can also miss much of a degenerate level's lowering, which matters most in small radicals of heavy metals. Adiabatic values and thresholds are for 0 K, with the same unscaled zero-point energies. Vertical ones have none. An affinity is positive where the anion lies below the neutral.", "neutrals_whose_search_was_refined_in_PBE0-D3(BJ)_in_dft": ["AuBr"]}, "checks_against_measurements": ["On 24 measured vertical ionisation energies of transition metals' compounds (d⁰ and d¹⁰ halides and oxides, metallocenes and two carbonyls), ωB97M-V is off by a mean of 0.22 eV (2.3%), which passes the limit of 5% that was set beforehand, as do its trends. It had no case like this one, so this counts as unchecked.", "On 23 measured adiabatic ionisation energies of transition metals' compounds (small oxides, carbonyls, Cp compounds and three monofluorides), ωB97M-V is off by a mean of 0.22 eV (2.9%), which passes the limit of 5% that was set beforehand, as do its trends. It had no case like this one, so this counts as unchecked.", "On 36 measured adiabatic electron affinities of transition metals' compounds (mostly oxides and carbonyls, with only two halides), ωB97M-V is off by a mean of 0.20 eV (9.8%), which passes the limit of 12% that was set beforehand, as do its trends. Its mean signed error is -5.6%, and its largest is 0.82 eV. Its differences between related molecules are 32% off, and 71 of the 72 that are clearly not zero have the right sign. The other methods' mean errors are PBE0-D3(BJ) 9.5% on 36, r²SCAN-D4 10.7% on 36, B2GP-PLYP-D3(BJ) 18.5% on 36, CCSD(T) 4.9% on 30.", "On 14 measured vertical detachment energies (two thirds of them of metal halides' closed-shell anions), ωB97M-V is off by a mean of 0.13 eV (2.7%), but that is too few to judge. It gave no value for 1 more. Its mean signed error is -2.0%, and its largest is 0.22 eV. Its differences between related molecules are 17% off, and 5 of the 5 that are clearly not zero have the right sign. The other methods' mean errors are PBE0-D3(BJ) 11.1% on 14, r²SCAN-D4 15.0% on 14, B2GP-PLYP-D3(BJ) 5.4% on 14, CCSD(T) 1.2% on 14.", "On 16 measured thresholds of dissociative ionisation (of halomethanes, three hydrides and three carbonyls), ωB97M-V is off by a mean of 0.25 eV (2.1%), which passes the limit of 3% that was set beforehand, as do its trends. It had no case like this one, so this counts as unchecked.", "Vertical affinities and the other thresholds have no check of their own."], "check_of_the_search": "120 of these molecules, of up to 25 atoms, were drawn at random and calculated again from other starts, with twice the search. Of 63 main-group ones, 59 kept their ionisation energies and adiabatic affinity within 0.05 eV (about 0.5% of an ionisation energy), and in 1 a value changed by over 0.2 eV or only one search found the ion. Of 57 with a transition metal, 54 kept their ionisation energies and adiabatic affinity within 0.05 eV (about 0.5% of an ionisation energy), and in none a value changed by over 0.2 eV or only one search found the ion.", "check_in_a_second_code": "Psi4 1.11 repeated ωB97M-V's single points for 56 small molecules drawn at random, from its own first guess and with no search for the electronic state. Of 99 adiabatic ionisation energies and affinities, 88 agree within 0.02 eV (about 0.2% of an ionisation energy, or 1% of an affinity), and 9 differ by over 0.1 eV. In 8 of those Psi4's total energies are the higher, as they would be if it stopped in a higher state. The median difference is 0.3 meV. ", "doubts": ["Some of these results are doubtful; see the notes after them."], "ionisation": {"vertical_ionisation_energy": {"eV": {"ωB97M-V": 9.85, "PBE0-D3(BJ)": 9.92, "r²SCAN-D4": 9.72, "B2GP-PLYP-D3(BJ)": 10.03, "CCSD(T)": 9.95}, "agreement": "They agree on its sign, and span 0.31 eV (3% of ωB97M-V's).", "of_which_eV": {"spin–orbit": -0.06}}, "adiabatic_ionisation_energy": {"the_ion_is": "rearranged", "eV": {"ωB97M-V": 9.91, "PBE0-D3(BJ)": 10.28, "r²SCAN-D4": 10.76, "B2GP-PLYP-D3(BJ)": 10.26, "CCSD(T)": 10.12}, "agreement": "They agree on its sign, and span 0.85 eV (9% of ωB97M-V's).", "of_which_eV": {"zero-point": 0.0, "spin–orbit": 0.3}}, "the_ion's_relaxation_from_the_neutral's_structure_in_ωB97M-V_eV": -0.3, "the_orbital_that_is_emptied_in_ωB97M-V": {"percent_on": {"Br 4p": 86, "Au 5d": 13}, "rms_radius_Å": 2.5, "without_that_electron_it_is_a": "triplet"}, "notes": ["AuBr2⁺ has 1 stretched or broken Au–Br bond (3.65 Å) and 1 new Br–Br contact at a bonding distance (2.28 Å).", "A spectrum is unlikely to show the adiabatic value, since that form is so unlike the neutral, and a barrier may lie between them.", "In the search's def2-SVP, the lowest form with the neutral's bonds is a triplet 0.3 eV higher, which may not be a minimum."]}, "attachment": {"vertical_electron_affinity": {"eV": {"ωB97M-V": 4.32, "PBE0-D3(BJ)": 4.02, "r²SCAN-D4": 3.82, "B2GP-PLYP-D3(BJ)": 4.19, "CCSD(T)": 4.35}, "agreement": "They agree on its sign, and span 0.53 eV (12% of ωB97M-V's).", "of_which_eV": {"spin–orbit": -0.27}}, "adiabatic_electron_affinity": {"eV": {"ωB97M-V": 4.43, "PBE0-D3(BJ)": 4.1, "r²SCAN-D4": 3.9, "B2GP-PLYP-D3(BJ)": 4.27, "CCSD(T)": 4.43}, "agreement": "They agree on its sign, and span 0.53 eV (12% of ωB97M-V's).", "of_which_eV": {"zero-point": 0.0, "spin–orbit": -0.28}}, "anion's_vertical_detachment_energy": {"eV": {"ωB97M-V": 4.56, "PBE0-D3(BJ)": 4.21, "r²SCAN-D4": 4.0, "B2GP-PLYP-D3(BJ)": 4.4, "CCSD(T)": 4.57}, "agreement": "They agree on its sign, and span 0.57 eV (13% of ωB97M-V's).", "of_which_eV": {"spin–orbit": -0.27}}, "the_ion's_relaxation_from_the_neutral's_structure_in_ωB97M-V_eV": -0.11, "the_extra_electron's_orbital_in_the_relaxed_anion_in_ωB97M-V": {"percent_on": {"Br 4p": 67, "Au 5d": 32}, "rms_radius_Å": 2.4, "without_that_electron_it_is_a": "doublet"}}, "breaking": {"a_threshold_is": "The least energy that an electron has to bring, for two parts at rest in their lowest forms. An ion can appear later than that, since no barrier or rate of breaking is calculated, and attachment happens only at the molecule's resonances, which aren't calculated either. A negative threshold means that the step gives out energy. To break a bond into neutrals or an ion pair, an electron usually has to excite the molecule first, which can take several eV more than the energy given. Only the breaks that are listed were calculated, and another, such as one within a ligand or the loss of H2 or HX, may need less.", "breaks": [{"parts": [{"species": "AuBr", "name": "gold monobromide", "spins": {"AuBr": "singlet", "AuBr⁺": "doublet", "AuBr⁻": "doublet"}, "in_ωB97M-V_eV": {"adiabatic ionisation energy": 9.66, "adiabatic electron affinity": 2.02}}, {"species": "Br", "name": "bromine atom", "spins": {"Br": "doublet", "Br⁺": "triplet", "Br⁻": "singlet"}, "in_ωB97M-V_eV": {"adiabatic ionisation energy": 11.71, "adiabatic electron affinity": 3.23}}], "thresholds": [{"bond dissociation energy at 0 K": "AuBr2 → AuBr + Br", "eV": {"ωB97M-V": 1.93, "PBE0-D3(BJ)": 2.34, "r²SCAN-D4": 2.69, "B2GP-PLYP-D3(BJ)": 2.19, "CCSD(T)": 2.04}, "agreement": "They agree on its sign, and span 0.76 eV (39% of ωB97M-V's).", "of_which_eV": {"zero-point": -0.02, "spin–orbit": 0.16}}, {"dissociative ionisation": "e⁻ + AuBr2 → AuBr⁺ + Br + 2 e⁻", "eV": {"ωB97M-V": 11.6, "PBE0-D3(BJ)": 12.08, "r²SCAN-D4": 12.46, "B2GP-PLYP-D3(BJ)": 12.0, "CCSD(T)": 11.86}, "agreement": "They agree on its sign, and span 0.86 eV (7% of ωB97M-V's).", "of_which_eV": {"zero-point": -0.03, "spin–orbit": -0.06}, "dissociation_energy_of_AuBr2⁺_into_these_in_ωB97M-V_eV": 1.69}, {"dissociative ionisation": "e⁻ + AuBr2 → AuBr + Br⁺ + 2 e⁻", "eV": {"ωB97M-V": 13.64, "PBE0-D3(BJ)": 14.09, "r²SCAN-D4": 14.5, "B2GP-PLYP-D3(BJ)": 13.86, "CCSD(T)": 13.71}, "agreement": "They agree on its sign, and span 0.86 eV (6% of ωB97M-V's).", "of_which_eV": {"zero-point": -0.02, "spin–orbit": 0.11}, "dissociation_energy_of_AuBr2⁺_into_these_in_ωB97M-V_eV": 3.74}, {"dissociative attachment": "e⁻ + AuBr2 → AuBr⁻ + Br", "eV": {"ωB97M-V": -0.09, "PBE0-D3(BJ)": 0.23, "r²SCAN-D4": 0.42, "B2GP-PLYP-D3(BJ)": 0.08, "CCSD(T)": -0.11}, "agreement": "They disagree on its sign, and span 0.53 eV (589% of ωB97M-V's).", "of_which_eV": {"zero-point": -0.03, "spin–orbit": 0.15}, "dissociation_energy_of_AuBr2⁻_into_these_in_ωB97M-V_eV": 4.34}, {"dissociative attachment": "e⁻ + AuBr2 → AuBr + Br⁻", "eV": {"ωB97M-V": -1.3, "PBE0-D3(BJ)": -0.92, "r²SCAN-D4": -0.64, "B2GP-PLYP-D3(BJ)": -1.04, "CCSD(T)": -1.22}, "agreement": "They agree on its sign, and span 0.66 eV (51% of ωB97M-V's).", "of_which_eV": {"zero-point": -0.02, "spin–orbit": 0.32}, "dissociation_energy_of_AuBr2⁻_into_these_in_ωB97M-V_eV": 3.13}, {"ion pair": "e⁻ + AuBr2 → AuBr⁺ + Br⁻ + e⁻", "eV": {"ωB97M-V": 8.37, "PBE0-D3(BJ)": 8.82, "r²SCAN-D4": 9.13, "B2GP-PLYP-D3(BJ)": 8.77, "CCSD(T)": 8.6}, "agreement": "They agree on its sign, and span 0.76 eV (9% of ωB97M-V's).", "of_which_eV": {"zero-point": -0.03, "spin–orbit": 0.1}}]}], "notes": ["In ωB97M-V the lowest dissociative ionisation here is e⁻ + AuBr2 → AuBr⁺ + Br + 2 e⁻, at 11.60 eV. It's the lowest in the other methods too.", "In ωB97M-V the lowest dissociative attachment here is e⁻ + AuBr2 → AuBr + Br⁻, at -1.30 eV. It's the lowest in the other methods too."]}, "structures": [{"species": "AuBr2", "spin": "doublet", "⟨S²⟩_in_ωB97M-V": 0.76, "starts_relaxed": {"by the learned potential": 8, "by DFT": 5}, "in_ωB97X-D3(BJ)": {"parts": [{"part": "Au", "count": 1, "Hirshfeld_charge_e": 0.27, "Hirshfeld_spin": 0.33}, {"part": "Br", "count": 2, "distances_Å": {"Au–Br": 2.325}, "Hirshfeld_charge_e": -0.13, "Hirshfeld_spin": 0.34}], "angles_degrees": {"Br–Au–Br": [180]}, "zero_point_energy_eV": 0.04, "harmonic_wavenumbers_cm⁻¹": "35 60 244 308", "atoms_Å": "Au 0.000 0.000 0.000; Br -1.951 0.489 1.166; Br 1.952 -0.490 -1.163"}}, {"species": "AuBr2⁺", "spin": "singlet", "spins_relaxed": ["singlet", "triplet", "quintet"], "electronic_energies_of_other_low_spins_over_this_one_eV": {"triplet": {"ωB97M-V": 0.29, "PBE0-D3(BJ)": 0.03, "r²SCAN-D4": -0.63, "B2GP-PLYP-D3(BJ)": 0.14}}, "starts_relaxed": {"by the learned potential": 48, "by DFT": 13}, "in_ωB97X-D3(BJ)": {"parts": [{"part": "Au", "count": 1, "Hirshfeld_charge_e": 0.58}, {"part": "Br", "count": 1, "distances_Å": {"Au–Br": 2.436}, "Hirshfeld_charge_e": 0.25}, {"part": "Br", "count": 1, "distances_Å": {"Au–Br": 3.652}, "Hirshfeld_charge_e": 0.18}], "angles_degrees": {"Br–Au–Br": [38]}, "zero_point_energy_eV": 0.037, "harmonic_wavenumbers_cm⁻¹": "61 200 334", "atoms_Å": "Au 0.000 0.000 0.000; Br 2.208 0.116 -1.021; Br 2.367 -1.944 -1.989"}}, {"species": "AuBr2⁻", "spin": "singlet", "starts_relaxed": {"by the learned potential": 20, "by DFT": 6}, "in_ωB97X-D3(BJ)": {"parts": [{"part": "Au", "count": 1, "Hirshfeld_charge_e": -0.02}, {"part": "Br", "count": 2, "distances_Å": {"Au–Br": 2.414}, "Hirshfeld_charge_e": -0.49}], "angles_degrees": {"Br–Au–Br": [180]}, "zero_point_energy_eV": 0.037, "harmonic_wavenumbers_cm⁻¹": "70 70 205 253", "atoms_Å": "Au 0.000 0.000 0.000; Br -2.032 0.494 1.207; Br 2.032 -0.494 -1.208"}}], "notes_on_the_results": {"doubts": ["The spin–orbit shift, which is only rough for a transition metal's ions, is 0.32 eV for e⁻ + AuBr2 → AuBr + Br⁻ (and over 0.3 eV for the adiabatic ionisation energy).", "The methods disagree on the spin of AuBr2⁺: the triplet is lower in r²SCAN-D4, by up to 0.63 eV. The relaxed AuBr2⁺ is taken as the singlet in every method.", "With the spin–orbit shift, which the relaxation lacks, the relaxed AuBr2⁺ is 0.06 eV higher than at the neutral's structure, so it may not be the lowest form.", "In r²SCAN-D4 the adiabatic ionisation energy is above the vertical one, by up to 0.68 eV in electronic energy, which a method's own lowest structures and states couldn't give. These are single points on ωB97X-D3(BJ)'s, so at least one of the two values is poor there."]}, "run_times": ["search over shapes, conformers and spins, with the learned potential OrbMol-v2 (3 atoms): 10 s on 4 vCPUs (AMD EPYC).", "ωB97X-D3(BJ) relaxations of a neutral species, with its vibrations, and its single points in four functionals and with spin–orbit coupling, and its ions at that structure, its Hartree–Fock orbitals and its dipole in small fields, in PySCF, 3 runs (1 to 3 atoms): 18 to 818 s each on 4 vCPUs (AMD EPYC, Intel Xeon).", "CCSD(T) in a quadruple-zeta basis, in PySCF, 6 runs (3 atoms): 108 to 432 s each on 16 vCPUs (AMD EPYC).", "search over the ions' shapes, conformers and spins, with the learned potential OrbMol-v2 (3 atoms): 18 s on 4 vCPUs (AMD EPYC).", "ωB97X-D3(BJ) relaxations of a cation, with its vibrations, and its single points in four functionals and with spin–orbit coupling, in PySCF, 3 runs (1 to 3 atoms): 17 to 775 s each on 4 vCPUs (AMD EPYC).", "ωB97X-D3(BJ) relaxations of an anion, with its vibrations, and its single points in four functionals and with spin–orbit coupling, in PySCF, 3 runs (1 to 3 atoms): 22 to 497 s each on 4 vCPUs (AMD EPYC).", "ωB97X-D3(BJ) relaxations of a cation, with a single point in ωB97M-V, in PySCF (3 atoms): 55 s on 4 vCPUs (AMD EPYC).", "CCSD(T) in a quadruple-zeta basis, in PySCF, 3 runs (2 atoms): 103 to 222 s each on 8 vCPUs (AMD EPYC, Intel Xeon).", "CCSD(T) in a quadruple-zeta basis, in PySCF, 3 runs (1 atoms): 13 to 16 s each on 4 vCPUs (AMD EPYC)."]}